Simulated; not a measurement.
{"formula": "Rb3Ac2InO6", "space_group": "C2/m", "property": "effective masses", "method": {"name": "r²SCAN without spin–orbit coupling or phonons, as the bare bands' conductivity masses, averaged over each edge's carriers at 300 K", "program": "The DFT code and BoltzTraP2 26.3.1", "known_error": "In our tests against HSE06 with spin–orbit coupling, r²SCAN's mean masses were 8% off for the electrons of 12 semiconductors and 13% off for the holes of nine, which were mostly too light."}, "notes": ["A carrier's mass is the harmonic mean over directions.", "The distance to the next band is the least at one k-point, among the states within 0.1 eV of the edge.", "Spin–orbit coupling on its heavy atoms can change the masses markedly.", "Coordinates of k are in the reciprocal axes of the conventional cell.", "The remaining notes are on the crystal's structure and ground state.", "The gap in r²SCAN is typically 20 to 30% too narrow, by our tests.", "With spin–orbit coupling a gap in r²SCAN is usually too narrow, so it needn't be nearer the real one than the gap without."], "structure": {"cell": {"a": 6.385, "b": 11.061, "c": 6.898, "beta": 107.76}, "sites": [["Rb", "2a", 0, 0, 0], ["Rb", "4g", 0, 0.3408, 0], ["In", "2d", 0, 0.5, 0.5], ["Ac", "4h", 0, 0.167, 0.5], ["O", "4i", 0.2548, 0, 0.6843], ["O", "8j", 0.2133, 0.3478, 0.6844]], "relaxed_in": "r²SCAN", "starting_structure": "a calculated one from the Alexandria database"}, "values": {"electron_mass_mₑ": 0.39, "electron_masses_by_direction_mₑ": {"at 5° from a": 0.37, "along b": 0.38, "at 5° from the normal to the ab plane": 0.42}, "electron_density_of_states_mass_mₑ": 0.38, "effective_density_of_conduction_states_at_300_K_per_cm3": 5.9e+18, "conduction_bottom_at": "Γ", "distance_to_the_next_conduction_band_eV": 2.02, "hole_mass_mₑ": 2.4, "hole_masses_by_direction_mₑ": {"at 10° from a": 1.6, "along b": 2.0, "at 10° from the normal to the ab plane": 7.0}, "hole_density_of_states_mass_mₑ": 6.5, "effective_density_of_valence_states_at_300_K_per_cm3": 4.2e+20, "valence_top_at": "near k = (0.43, 0, −0.55)", "distance_to_the_next_valence_band_eV": 0.02}, "ground_state": {"method": "r²SCAN", "program": "dft", "energy_above_hull_meV_per_atom": 65, "magnetic_order": "none"}, "run_times": {"this_property": ["r²SCAN single point with band energies, 5 runs (12 atoms, 36 k-points): from 10 s (bands at 77 k-points) to 29 s (bands at 295 k-points) on 16 vCPUs (Intel Xeon), summing to 1.8 min.", "r²SCAN single point with band energies (12 atoms, 36 k-points, bands at 1 k-point): 13 s on 4 vCPUs (Intel Xeon).", "BoltzTraP2, band interpolation and Boltzmann transport (12 atoms, 7 bands, 598 irreducible k-points): 8 s on 4 vCPUs (Intel Xeon).", "Together these used 30 vCPU-minutes."]}}